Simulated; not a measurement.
{"formula": "Rb2SiF6", "space_group": "Fm-3m", "property": "band gap under pressure", "method": {"name": "r²SCAN, from cells of slightly less and more volume with the shape and atoms relaxed, at 0 K", "program": "dft", "known_error": "In our tests of r²SCAN on nine mostly stiff crystals without moments, the gap's dE/d ln V was on average 1.0 eV from the measured one and its dE/dP 7 meV per GPa, though a soft crystal's error per GPa can be many times that."}, "notes": ["The remaining notes are on the crystal's structure and ground state.", "The gap of a halide in r²SCAN is typically 25 to 35% too narrow, by our tests."], "structure": {"cell": {"a": 8.406}, "sites": [["Rb", "8c", 0.25, 0.25, 0.25], ["Si", "4a", 0, 0, 0], ["F", "24e", 0.202, 0, 0]], "relaxed_in": "r²SCAN", "starting_structure": "a calculated one from the Materials Project"}, "values": {"gap_slope_with_pressure_meV_per_GPa": 240, "gap_slope_with_log_volume_eV": -5.31, "least_direct_gap_slope_with_log_volume_eV": -5.31, "hydrostatic_bulk_modulus_GPa": 22.1}, "ground_state": {"method": "r²SCAN", "program": "dft", "energy_above_hull_meV_per_atom": 0, "band_gap_eV": 8.28, "magnetic_order": "none"}, "notes_on_the_results": {"notes": ["With 2% less and more volume (steps of 0.02 in ln V), and the shape and atoms relaxed, the pressure changes by +0.47 and −0.42 GPa, which is a bulk modulus of 22.1 GPa.", "The r²SCAN gap changes by +107 meV when squeezed and by −105 meV when stretched, so dE/d ln V is −5.31 eV and dE/dP is 240.1 meV per GPa.", "The gap stays direct, so the least direct gap has nearly the same slope."]}, "run_times": {"this_property": ["r²SCAN relaxation in a fixed cell, 3 runs (9 atoms, 7×7×7 k-mesh, 3 steps): 13 to 14 s each on 4 vCPUs (AMD EPYC), summing to 41 s.", "r²SCAN single point with band energies, 3 runs (9 atoms, 4×4×4 k-mesh, bands at 22 k-points): 7 to 9 s each on 4 vCPUs (AMD EPYC), summing to 24 s.", "Together these used 4.3 vCPU-minutes."]}}